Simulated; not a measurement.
{"material": "La on In₂AsP(110)", "family": "semiconductors under one contact", "design": {"semiconductor": "In2AsP", "face": "(110)", "contact": "La"}, "name": "La on In₂AsP(110)", "semiconductor": "In2AsP", "semiconductor_face": "(110)", "contact": "La", "contact_structure": "fcc", "contact_space_group": "Fm-3m", "spin": "none, so any magnetic order is left out", "terminating_element": null, "segregated_element": null, "method": "Periodic cells of alternating semiconductor and contact, each with two interfaces and its own orientation of the contact, which takes the strain. The learned potential PET-MAD chose each cell's endings and arrangement. Our DFT code then relaxed all but the semiconductor's middle in r²SCAN (PAW, 480 eV). A barrier joins r²SCAN's Fermi level to the bulk's HSE06 band edges through the electrostatic potential in that middle, with spin–orbit coupling in the valence edge. It and the interface energy are means of the cell's two interfaces. The interface energy is against the bulk semiconductor and the strained contact, whose strain energy is the learned potential's, at the chemical potentials given, which are in the middle of any range that is left free, and against the pure element for any added atoms. That with no reservoir has each cell at the potentials that favour it least, of those that the two crystals allow with the difference between the two mixed elements held as given. A relaxation has settled once its forces are under 0.12 eV/Å and the next step promises under 0.03 eV, or once they are under 0.35 eV/Å and two steps have gained under 0.03 eV.", "check_against_measurements": {"summary": "The calculated electron barriers were compared with 84 published values, for cleanly laid metals and a few silicides on 16 semiconductors, and their difference between two semiconductors under one contact was 0.42 eV off (root mean square), or 0.38 eV without two partly finished cases. Diamond, SiC, GaN and ZnO were then set aside, as their barriers had been 0.6 to 1.2 eV off in separate checks of changing the contact, and on the other eleven it was 0.30 eV off, against 0.58 eV for predicting none, with barriers that were 0.16 eV too low on average, and nearly 0.4 eV on ZnS, ZnTe and CdTe. The difference between two contacts on one III–V crystal was worse than predicting none, and so was that between two nitrides or other such compounds on Si or Ge. On Ge, counting a later comparison, six of the seven contacts that were calculated under 0.35 eV measure 0.49 to 0.60. The ordered alloys, InAs, GaSb, AlSb, AlP, BP, BAs, BeTe, CdSe, the polar faces of CdS, compound contacts on any of these but Si and Ge, hole barriers, interface energies and the effect of changing the face are unchecked.", "properties": {"electron barrier": {"bar": "missed, with an error in a change of 0.42 eV, against a bar of 0.40 and 1.50 for predicting no change, once two partly finished cases are counted", "least_change_taken_as_resolved": "0.45 eV"}}, "failed": {"a barrier's change between two contacts on one III–V crystal": "an error in a change of 0.22 eV, against a bar of 0.40 and 0.17 for predicting no change", "a barrier's change between two nitrides or other such compounds on Si or Ge": "an error in a change of 0.36 eV, against a bar of 0.40 and 0.26 for predicting no change"}}, "notes": ["arsenic's chemical potential is against its layers as r²SCAN relaxed them, which lie much further apart than in grey arsenic", "every interface is clean and at 0 K; the search lets the outer 3 to 4 Å of each crystal mix, which for a reactive metal can take up most or all of the contact, as that may be only 11 Å thick", "the search is short and can miss the lowest arrangement, and the barriers have no image lowering or band bending", "the k-mesh is shifted to leave out the zone's centre, so states at a band's very edge aren't sampled; a negative barrier means that the Fermi level lies in the band, and its size is rough", "VASP supplied the band edges' small steps from the k-mesh to the true extrema, and the spin–orbit shift", "the two mixed elements' chemical potentials differ as the energies of formation of InAs and InP do, or as nearly as the contact allows", "In₂AsP is an ordered crystal, which stands for the alloy with equal parts"], "caution": "Some of these results are doubtful; see the notes after them.", "electron_barrier_eV": 0.05, "hole_barrier_eV": 0.7, "hse06_band_gap_eV": 0.75, "interface_energy_J_per_m2": -3.69, "interface_energy_with_no_reservoir_J_per_m2": -3.53, "values_are": "means over the cells", "cells_without_a_result": 0, "barrier_standard_error_eV": 0.2, "barrier_standard_error_is": "from the difference between a cell's two interfaces", "chemical_potentials_against_the_elements_eV": {"In": -0.37, "As": -0.39, "P": -0.37, "La": 0.0}, "cells": [{"contact_face": "(110)", "contact_strains_percent": [-1.6, -1.7], "area_angstrom2": 76.5, "formula": "As19In37La29P22", "electron_barrier_eV": 0.05, "hole_barrier_eV": 0.7, "interface_energy_J_per_m2": -3.69, "rough_electron_barriers_at_the_semiconductors_upper_and_lower_faces_from_the_field_in_its_middle_eV": [-0.15, 0.24], "depth_of_the_deepest_atom_whose_bonding_differs_from_the_bulks_angstrom": 4.1, "k_mesh": [4, 4, 1], "largest_force_eV_per_angstrom": 0.11, "relaxation_settled": true, "thickest_mixed_layer_angstrom": 8.8, "contact_atoms": 29, "contact_atoms_over_3.6_angstrom_from_the_semiconductors": 0, "structure_from_the_learned_potential": {"lattice_angstrom": [[4.248, 6.001, 0.0], [-8.496, 6.001, 0.0], [-1.58, -6.115, 41.411]], "species": ["P", "In", "La", "La", "As", "La", "La", "P", "P", "P", "La", "La", "As", "In", "La", "La", "As", "As", "In", "In", "P", "P", "In", "In", "In", "P", "As", "As", "As", "In", "In", "In", "In", "P", "In", "P", "In", "P", "As", "As", "As", "In", "In", "In", "In", "P", "In", "P", "In", "P", "As", "As", "As", "In", "In", "In", "In", "P", "In", "P", "In", "P", "In", "In", "As", "In", "As", "As", "In", "P", "In", "P", "In", "La", "In", "In", "As", "In", "La", "In", "P", "La", "La", "La", "As", "As", "P", "La", "In", "La", "La", "P", "La", "In", "P", "La", "La", "La", "La", "La", "La", "La", "La", "La", "La", "La", "La"], "cartesian_positions_angstrom": [[2.483, 7.595, -16.185], [-2.399, 7.838, -17.14], [-0.156, 9.504, -15.558], [0.798, 2.564, -15.04], [-6.133, 6.006, -15.274], [1.588, 6.375, -13.686], [-3.602, 7.443, -14.134], [-5.288, 9.868, -13.788], [-0.791, 8.397, -12.986], [-0.183, 1.723, -12.497], [-6.982, 5.1, -12.535], [-2.467, 3.84, -12.047], [-4.363, 6.391, -11.511], [2.763, 6.276, -10.639], [-6.384, 8.901, -10.72], [-1.841, 7.528, -10.292], [-0.448, 4.718, -9.922], [-3.699, 10.507, -9.721], [-4.944, 4.619, -9.541], [-2.464, 2.814, -9.146], [-6.37, 7.783, -7.624], [-2.137, 7.579, -7.445], [-0.132, 5.958, -7.46], [-8.227, 6.039, -7.442], [-4.319, 6.21, -7.33], [2.148, 7.26, -7.241], [-4.248, 4.501, -5.309], [-4.248, 10.502, -5.309], [0.0, 4.501, -5.309], [-2.124, 8.954, -5.309], [-6.372, 8.954, -5.309], [-2.124, 2.953, -5.309], [-4.248, 6.048, -3.186], [-2.124, 7.501, -3.186], [0.0, 0.047, -3.186], [-6.372, 7.501, -3.186], [0.0, 6.048, -3.186], [-2.124, 1.5, -3.186], [-4.248, 4.501, -1.062], [-4.248, 10.502, -1.062], [0.0, 4.501, -1.062], [-2.124, 8.954, -1.062], [-6.372, 8.954, -1.062], [-2.124, 2.953, -1.062], [-4.248, 6.048, 1.062], [-2.124, 7.501, 1.062], [0.0, 0.047, 1.062], [-6.372, 7.501, 1.062], [0.0, 6.048, 1.062], [-2.124, 1.5, 1.062], [-4.248, 4.501, 3.186], [-4.248, 10.502, 3.186], [0.0, 4.501, 3.186], [-2.124, 8.954, 3.186], [-6.372, 8.954, 3.186], [-2.124, 2.953, 3.186], [-4.248, 6.048, 5.309], [-2.124, 7.501, 5.309], [0.0, 0.047, 5.309], [-6.372, 7.501, 5.309], [0.0, 6.048, 5.309], [-2.124, 1.5, 5.309], [-2.066, 8.995, 7.366], [2.046, 2.998, 7.377], [-4.246, 10.496, 7.479], [-2.263, 2.801, 7.504], [-0.086, 4.504, 7.537], [-4.223, 4.62, 7.544], [0.885, 6.581, 9.152], [-1.748, 7.407, 9.361], [-4.252, 6.487, 9.472], [-6.484, 7.779, 9.645], [-3.822, 11.683, 9.788], [-1.493, 4.36, 10.609], [1.784, 4.811, 11.305], [-1.491, 8.929, 11.403], [-4.08, 5.451, 11.884], [-4.067, 9.951, 12.199], [-6.711, 7.492, 12.571], [-0.257, 6.487, 12.685], [-1.116, 2.673, 13.081], [-3.954, 3.634, 14.106], [-3.009, 7.626, 14.328], [2.769, 6.072, 14.493], [-2.768, 10.788, 14.56], [-5.971, 8.989, 15.118], [-0.102, 6.872, 15.21], [-0.315, 3.886, 15.664], [-3.321, 5.272, 16.894], [-6.276, 6.689, 16.807], [-4.165, 9.907, 17.342], [-0.837, 0.748, 17.267], [0.773, 7.967, 17.724], [-1.297, 4.609, 18.89], [-5.594, 8.153, 19.445], [-4.809, 5.17, 20.044], [0.034, 1.541, 19.869], [-2.772, 7.459, 19.37], [1.782, 4.874, 19.894], [-0.378, 6.996, 21.198], [-3.734, 9.612, 21.412], [-2.209, 3.354, 21.812], [-6.278, 7.741, 22.456], [0.706, 4.235, 23.708], [-2.69, 6.56, 23.38], [-1.079, 0.247, 23.513], [-5.9, 4.642, 24.927]]}, "structure_relaxed_in_r2scan": {"lattice_angstrom": [[4.248, 6.001, 0.0], [-8.496, 6.001, 0.0], [-1.472, -5.995, 41.557]], "species": ["P", "In", "La", "La", "As", "La", "La", "P", "P", "P", "La", "La", "As", "In", "La", "La", "As", "As", "In", "In", "P", "P", "In", "In", "In", "P", "As", "As", "As", "In", "In", "In", "In", "P", "In", "P", "In", "P", "As", "As", "As", "In", "In", "In", "In", "P", "In", "P", "In", "P", "As", "As", "As", "In", "In", "In", "In", "P", "In", "P", "In", "P", "In", "In", "As", "In", "As", "As", "In", "P", "In", "P", "In", "La", "In", "In", "As", "In", "La", "In", "P", "La", "La", "La", "As", "As", "P", "La", "In", "La", "La", "P", "La", "In", "P", "La", "La", "La", "La", "La", "La", "La", "La", "La", "La", "La", "La"], "cartesian_positions_angstrom": [[2.536, 7.503, -16.282], [-2.395, 7.794, -17.158], [-0.176, 9.538, -15.544], [0.809, 2.529, -15.069], [-6.163, 5.98, -15.329], [1.603, 6.412, -13.665], [-3.635, 7.453, -14.148], [-5.318, 9.871, -13.794], [-0.852, 8.413, -12.993], [-0.167, 1.751, -12.518], [-7.023, 5.112, -12.585], [-2.54, 3.896, -12.062], [-4.437, 6.459, -11.516], [2.86, 6.232, -10.701], [-6.384, 8.915, -10.761], [-1.904, 7.544, -10.272], [-0.476, 4.738, -9.95], [-3.641, 10.491, -9.688], [-4.968, 4.643, -9.543], [-2.458, 2.73, -9.242], [-6.375, 7.8, -7.617], [-2.11, 7.58, -7.428], [-0.115, 5.93, -7.493], [-8.241, 6.051, -7.445], [-4.325, 6.226, -7.354], [2.141, 7.271, -7.252], [-4.248, 4.501, -5.309], [-4.248, 10.502, -5.309], [0.0, 4.501, -5.309], [-2.124, 8.954, -5.309], [-6.372, 8.954, -5.309], [-2.124, 2.953, -5.309], [-4.248, 6.048, -3.186], [-2.124, 7.501, -3.186], [0.0, 0.047, -3.186], [-6.372, 7.501, -3.186], [0.0, 6.048, -3.186], [-2.124, 1.5, -3.186], [-4.248, 4.501, -1.062], [-4.248, 10.502, -1.062], [0.0, 4.501, -1.062], [-2.124, 8.954, -1.062], [-6.372, 8.954, -1.062], [-2.124, 2.953, -1.062], [-4.248, 6.048, 1.062], [-2.124, 7.501, 1.062], [0.0, 0.047, 1.062], [-6.372, 7.501, 1.062], [0.0, 6.048, 1.062], [-2.124, 1.5, 1.062], [-4.248, 4.501, 3.186], [-4.248, 10.502, 3.186], [0.0, 4.501, 3.186], [-2.124, 8.954, 3.186], [-6.372, 8.954, 3.186], [-2.124, 2.953, 3.186], [-4.248, 6.048, 5.309], [-2.124, 7.501, 5.309], [0.0, 0.047, 5.309], [-6.372, 7.501, 5.309], [0.0, 6.048, 5.309], [-2.124, 1.5, 5.309], [-2.046, 9.002, 7.373], [2.018, 3.008, 7.377], [-4.248, 10.49, 7.474], [-2.213, 2.825, 7.502], [-0.08, 4.564, 7.558], [-4.206, 4.623, 7.533], [0.971, 6.611, 9.211], [-1.689, 7.434, 9.365], [-4.211, 6.504, 9.463], [-6.451, 7.767, 9.618], [-3.871, 11.702, 9.792], [-1.607, 4.334, 10.678], [1.647, 4.641, 11.249], [-1.518, 9.01, 11.382], [-4.184, 5.492, 11.928], [-4.128, 9.944, 12.113], [-6.727, 7.489, 12.538], [-0.225, 6.578, 12.591], [-1.169, 2.635, 13.118], [-3.935, 3.609, 14.123], [-3.032, 7.616, 14.258], [2.791, 6.062, 14.462], [-2.792, 10.773, 14.484], [-5.961, 8.899, 15.128], [-0.143, 6.835, 15.175], [-0.298, 3.859, 15.641], [-3.277, 5.362, 16.848], [-6.343, 6.589, 16.802], [-4.169, 9.831, 17.373], [-0.881, 0.672, 17.264], [0.766, 8.005, 17.671], [-1.319, 4.518, 18.887], [-5.55, 8.102, 19.507], [-5.105, 4.991, 19.862], [0.041, 1.505, 19.889], [-2.732, 7.352, 19.439], [1.744, 4.86, 19.85], [-0.342, 7.096, 21.296], [-3.78, 9.993, 21.566], [-2.415, 3.629, 21.939], [-5.93, 7.595, 22.587], [0.793, 4.234, 23.756], [-2.504, 6.624, 23.487], [-1.018, 0.452, 23.543], [-5.891, 4.726, 25.056]]}}], "notes_on_the_results": {"notes": ["in cell 1 the two interfaces together are rich in the semiconductor's anions, as the search could choose among a face's endings and add atoms; a real contact with fewer to draw on could have another barrier", "in cell 1 none of the contact's atoms is clear of the semiconductor's, so the Fermi level is the reacted layer's, which needn't be a metal", "at electron barriers under 0.10 eV the Fermi level is inside r²SCAN's own conduction band, whose electrons may hold the barrier up", "in its cell the two crystals have mixed, so the interface isn't abrupt: the barrier there is that of the mixed layer found, and not of the contact's own crystal and face, and the interface energy includes the heat of that reaction, as far as this thin cell and short search let it go", "the search could add or remove atoms at the chemical potentials given, as if from a reservoir, and the interface energy includes what that gained; had the two crystals been their only source, with pure elements left over or the alloy's proportions shifted, the same cells would give −3.53 J/m², or less if those elements reacted in turn", "in cell 1 the thin contact has sheared, changed its structure or lost its order, as most atoms in its middle have left its crystal's sites, and the interface energy includes what that gained"]}, "run_times": ["structure search with the learned potential PET-MAD (107 atoms): 618 s on 16 vCPUs (AMD EPYC).", "r²SCAN relaxation in our DFT code (107 atoms): 219 s on 16 vCPUs (AMD EPYC).", "r²SCAN single point in our DFT code (107 atoms): 1,050 s on 16 vCPUs (AMD EPYC)."]}